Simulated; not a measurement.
{"film": "amorphous In–Ga–Zn oxide (In:Ga:Zn = 1:4:1)", "defect": "an oxygen vacancy", "method": "Plane-wave PAW DFT in VASP 6.6.1, with the potentials In_d, Ga_d_GW, Zn, O and H, at 450 eV, in a periodic amorphous cell of about 72 metal atoms, made self-consistent at the one k-point (¼, ¼, ¼). Each run begins with a rough one in PBEsol, which in a charged cell gives a BRMIX warning, as it starts from neutral atoms. Every run is a single point at a structure that r²SCAN relaxed in our DFT code, in a cell that a learned potential had quenched. A defect's structure is a minimum from a search about one site. It needn't be the lowest there, nor its charge the stable one. The cell has one defect for about 100 O, and a uniform background cancels any charge. Its O are matched to the perfect film's by the least movement, which also names any vacant site, and a distance from the defect is from the nearest of that site and its H. r²SCAN and LAK are meta-GGAs, and HSE06 is a screened hybrid. A hyperfine coupling, as ESR or ENDOR sees it, is between the cell's one unpaired electron and a nucleus, with the atoms at rest, scalar relativity and no spin–orbit coupling. It has an isotropic (Fermi contact) part and a dipolar one, and its principal values include both. The core's polarisation is included for O, and left out for the metals. The nuclear g-factors are 5.586 for ¹H, −0.758 for ¹⁷O, 1.231 for ¹¹⁵In, 1.344 for ⁶⁹Ga and 0.350 for ⁶⁷Zn, from PySCF's table. An atom's spin is that within its own sphere, so the atoms' spins add up to less than one, and H's small sphere holds only about 37% of a neutral H atom's. The spread is the share of the atoms over which the spin lies, by the participation ratio of their spins' sizes. The pattern's standard deviation is that in field of all the ESR lines together, resolved splittings included, from the couplings of all the cell's In, Ga and H, taken as those isotopes, over all directions, at a g of 2 and in a much greater field. It isn't one line's width, and where one nucleus gives most of it, ESR may see separate lines. In, Ga and Zn count as bonded to O within 2.65, 2.35 and 2.5 Å, and to H within 2.45, 2.2 and 2.25, and H to O within 1.3.", "film's_making": "The film is modelled by 8 cubic, periodic and stoichiometric cells of 174 atoms, with no surface and no hydrogen of their own. A learned potential cooled each from a melt, at 10 K/ps from 1,900 to 700 K, at no pressure. r²SCAN relaxed the cells to zero pressure, though a cube keeps a shear stress of about 1 GPa, and aged them: it put a vacancy (neutral, and +2) or a proton at each O, or a hydride beside each metal atom, relaxed, undid that and relaxed again, and kept any form that was over 0.04 eV lower with no O–O or metal–metal bond. A wider search can still find lower ones. A sputtered or ALD film isn't made so, and its structure may differ.", "known_errors": "Such a form is almost never the stable one, and many sites have none. Of about 2,100, 99% lay over the mean of the two neighbouring charges in HSE06, and a neutral H atom by 1.7 to 3.2 eV. In eight small radicals in r²SCAN, each element's largest principal values were on average within 3% of those of PySCF with all electrons. In another, whose spin lies in a p orbital of O, r²SCAN's isotropic part there was 50% too large, and HSE06's 4%. At a Zn with spin in its d shell, the core's term that is left out can exceed the isotropic coupling. In six defects' cells in r²SCAN, four k-points moved the largest isotropic coupling by at most 3%, though in three the gap closed, so a larger cell, which wasn't tried, might not hold the electron so. LAK's and HSE06's values are at r²SCAN's structure, and would differ at their own. No second code has repeated a film.", "lab_check": "Against the largest principal values at ten nuclei, of interstitial Zn in ZnSe, H in CaF₂, muonium in MgO and the radicals ZnH, GaO and InO, HSE06's median miss was 5%, with eight within 30%, which passes our bars of 15% and three quarters. r²SCAN's was 5%, and LAK's 6%. But the only Ga and In among them, in GaO and InO, were 46 and 68% too small in HSE06, 30 and 44% in r²SCAN, and 10 and 12% in LAK. We found no measured coupling of a vacancy, or in a film.", "series": "Hyperfine couplings: oxygen vacancies in amorphous In–Ga–Zn oxide (In:Ga:Zn = 1:4:1)", "cell": {"name": "cell 5, site 144", "atoms_with_no_defect": "In12 Ga48 Zn12 O102", "side_Å": 12.86, "film's_density_g/cm³": 5.53}, "charge": "+1", "metals_about_the_vacant_site_in_the_perfect_film": "GaZn2", "atoms_within_4_Å_of_the_defect_or_described_below,_by_their_numbers_in_this_cell,_xyz_in_Å": "the vacant site: 0.00 0.00 0.00; Zn 68: -1.51 0.62 0.21; Ga 21: 0.71 1.06 1.51; Zn 71: -0.18 -2.20 -0.09; O 147: -2.29 0.66 -1.56; O 117: 1.62 -2.33 0.44; O 155: 0.46 -0.74 2.79; O 168: 1.02 2.72 0.48; O 74: -1.45 -2.08 -1.52; O 143: 2.47 0.70 1.68; O 109: -2.73 0.17 1.54; Ga 40: -1.61 -0.65 -2.65; O 166: -0.49 1.89 2.60; O 127: 0.02 0.05 -3.27; O 139: -1.88 2.78 0.17; O 108: -1.42 -2.73 1.44; In 7: 2.54 -1.36 2.18; Ga 17: -1.00 -1.88 3.02; O 103: 2.86 -0.46 -2.39; Ga 54: -2.39 2.47 -1.68; O 161: 0.87 -2.91 -2.32; Zn 69: 3.32 -1.64 -0.96; Ga 52: -0.41 3.85 0.53; Ga 20: -2.08 1.09 3.17; In 2: 0.40 3.40 3.87; Ga 14: -4.55 0.04 1.41", "about_this_form": ["A wider search in r²SCAN has since found a lower form at this site and charge."], "electrons": "one more than O²⁻, OH⁻, H⁻ and H₂ need", "spin's_spread": {"r²SCAN": 0.048, "LAK": 0.048, "HSE06": 0.042}, "atom_with_the_most_spin_in_its_sphere": {"r²SCAN": "Zn 68", "LAK": "Zn 68", "HSE06": "Zn 68"}, "nuclei,_which_are_any_H_and_the_atoms_with_the_most_spin_or_contact_density": [{"nucleus": "⁶⁷Zn of atom 68", "neighbours": "O at 1.86, 1.93 and 2.20 Å; nearest metal Ga at 2.62 Å", "from_the_defect_Å": 1.65, "in_the_perfect_film": "O at 1.89, 1.98, 2.09, 2.22 and 2.22 Å; nearest metal Zn at 2.75 Å", "moved_from_there_Å": 1.42, "spin_in_s,_p_and_d": {"r²SCAN": "0.075 0.072 0.006", "LAK": "0.079 0.076 0.003", "HSE06": "0.079 0.073 0.006"}, "isotropic_coupling_MHz": {"r²SCAN": 342, "LAK": 341, "HSE06": 345}, "principal_values_MHz": {"r²SCAN": [327, 332, 366], "LAK": [326, 331, 366], "HSE06": [331, 335, 370]}}, {"nucleus": "⁶⁹Ga of atom 21", "neighbours": "O at 1.80, 1.83, 1.98 and 2.23 Å; nearest metal Zn at 2.62 Å", "from_the_defect_Å": 1.98, "in_the_perfect_film": "O at 1.81, 1.82, 1.84 and 1.90 Å; nearest metal Ga at 3.04 Å", "moved_from_there_Å": 0.36, "spin_in_s,_p_and_d": {"r²SCAN": "0.044 0.074 0.015", "LAK": "0.044 0.073 0.014", "HSE06": "0.048 0.080 0.016"}, "isotropic_coupling_MHz": {"r²SCAN": 825, "LAK": 821, "HSE06": 885}, "principal_values_MHz": {"r²SCAN": [771, 775, 929], "LAK": [763, 768, 931], "HSE06": [828, 831, 994]}}, {"nucleus": "¹⁷O of atom 155", "neighbours_(and_how_many_O_each_metal_has)": "Ga at 1.87 Å (4 O), Zn at 2.18 Å (4 O), Ga at 2.23 Å (4 O), In at 2.25 Å (6 O)", "from_the_defect_Å": 2.93, "in_the_perfect_film": "Ga at 1.82 Å (4 O), Zn at 2.00 Å (4 O), In at 2.18 Å (6 O)", "moved_from_there_Å": 0.28, "spin_in_s,_p_and_d": {"r²SCAN": "0.004 0.057 0.000", "LAK": "0.004 0.057 0.000", "HSE06": "0.004 0.053 0.000"}, "isotropic_coupling_MHz": {"r²SCAN": -31.7, "LAK": -34.2, "HSE06": -31.6}, "principal_values_MHz": {"r²SCAN": [-20.7, -20.7, -53.8], "LAK": [-23.7, -23.8, -55.1], "HSE06": [-21.2, -21.2, -52.5]}}, {"nucleus": "¹⁷O of atom 166", "neighbours_(and_how_many_O_each_metal_has)": "Ga at 1.83 Å (4 O), Ga at 1.87 Å (5 O), In at 2.16 Å (5 O)", "from_the_defect_Å": 3.25, "in_the_perfect_film": "Ga at 1.84 Å (4 O), Ga at 1.85 Å (5 O), In at 2.17 Å (6 O)", "moved_from_there_Å": 0.16, "spin_in_s,_p_and_d": {"r²SCAN": "0.003 0.048 0.000", "LAK": "0.003 0.046 0.000", "HSE06": "0.003 0.047 0.000"}, "isotropic_coupling_MHz": {"r²SCAN": -25.7, "LAK": -27.9, "HSE06": -25.6}, "principal_values_MHz": {"r²SCAN": [-15.5, -16.0, -45.7], "LAK": [-18.5, -18.9, -46.3], "HSE06": [-15.6, -16.1, -45.2]}}, {"nucleus": "⁶⁹Ga of atom 14", "neighbours": "O at 1.83, 1.85, 1.87 and 1.94 Å; nearest metal Zn at 2.78 Å", "from_the_defect_Å": 4.77, "in_the_perfect_film": "O at 1.81, 1.85, 1.87 and 1.93 Å; nearest metal Zn at 2.76 Å", "moved_from_there_Å": 0.11, "spin_in_s,_p_and_d": {"r²SCAN": "0.002 0.003 0.001", "LAK": "0.002 0.003 0.001", "HSE06": "0.002 0.003 0.001"}, "isotropic_coupling_MHz": {"r²SCAN": 47.5, "LAK": 44.4, "HSE06": 41.3}, "principal_values_MHz": {"r²SCAN": [45.1, 45.3, 52.2], "LAK": [42.0, 42.1, 49.2], "HSE06": [39.1, 39.2, 45.8]}}, {"nucleus": "¹¹⁵In of atom 2", "neighbours": "O at 2.10, 2.13, 2.13, 2.16 and 2.27 Å; nearest metal Ga at 3.26 Å", "from_the_defect_Å": 5.17, "in_the_perfect_film": "O at 2.11, 2.12, 2.17, 2.18, 2.27 and 2.55 Å; nearest metal Ga at 3.30 Å", "moved_from_there_Å": 0.11, "spin_in_s,_p_and_d": {"r²SCAN": "0.002 0.002 0.001", "LAK": "0.003 0.002 0.001", "HSE06": "0.003 0.002 0.001"}, "isotropic_coupling_MHz": {"r²SCAN": 73.4, "LAK": 67.5, "HSE06": 67.2}, "principal_values_MHz": {"r²SCAN": [70.3, 70.7, 79.3], "LAK": [64.4, 64.8, 73.3], "HSE06": [64.1, 64.4, 73.0]}}], "ESR_pattern's_standard_deviation_mT": {"whole": {"r²SCAN": 34.6, "LAK": 34.2, "HSE06": 36.6}, "without_the_nucleus_that_adds_most": {"r²SCAN": 10.2, "LAK": 9.1, "HSE06": 9.1}}, "run_times": ["r²SCAN single point with spin, and hyperfine couplings, in VASP (173 atoms): 2,266 s on 16 vCPUs (AMD EPYC).", "LAK single point with spin, and hyperfine couplings, in VASP (173 atoms): 1,897 s on 16 vCPUs (Intel Xeon).", "HSE06 single point with spin, and hyperfine couplings, in VASP (173 atoms): 3,938 s on 32 vCPUs (AMD EPYC)."]}